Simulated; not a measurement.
{"formula": "LaPd2In2", "space_group": "I4/mmm", "property": "orbital make-up of the electronic states", "method": {"name": "r²SCAN, with Löwdin's projections of the states", "program": "our DFT code", "known_error": "In our tests on 61 crystals, our DFT code and VASP agreed within 0.05 eV on a centre and 1 point on a share nine times in ten, but another choice of orbitals often changes a share by 10 to 60% of itself, and typically moves a centre by 0.1 eV, or by 0.3 for an early metal's d and 0.7 for a metal's p."}, "notes": ["Our DFT code projects the states on free atoms' orbitals, made orthogonal by Löwdin's method, and our own script averages over energy, so counts and shares are approximate.", "A shell's centre is the mean energy of the middle 80% of its filled states, over all its element's atoms, and its marks are the means around their 10% and 90% points. Its count includes its share of the bonds, so a formally empty shell has one too.", "Energies are from the Fermi level, and states are counted down to −12 eV, or −17 for La 5d, In 5s and In 5p. A shell may have gaps between its marks, so its centre is a mean and needn't be a level. Weight in a distant band can pull a mark far out, and the centre too.", "Densities of states are of both spins, and are converged to about 5%, except beside narrow peaks and in dips. Those at the Fermi level are averaged over about 0.1 eV, so beside a steep edge they take in its tail.", "The rest of the states lies in shells that aren't named, such as most elements' outer s, or in no orbital, as between the atoms. Most metals' empty p shells aren't projected on, so their neighbours' counts and shares take in part of that weight.", "The d shell of La is wide enough to take in part of the neighbours' states, so its weight in the filled states and at the Fermi level can be too high.", "The f shell of La is empty in the free atom, so its count is mixed in from other states, and its weight in the filled states and at the Fermi level depends much on the projection.", "These states are calculated without spin–orbit coupling, which would split In 5p."], "structure": {"cell": {"a": 4.388, "c": 11.821}, "sites": [["La", "2a", 0, 0, 0], ["Pd", "4e", 0, 0, 0.3877], ["In", "4d", 0, 0.5, 0.25]], "relaxed_in": "r²SCAN", "starting_structure": "a calculated one from the Alexandria database"}, "values": {"filled_shells": {"La 5d": {"electrons_per_atom": 1.8, "centre_eV": -2.11, "lower_mark_eV": -5.2, "upper_mark_eV": -0.2}, "La 4f": {"electrons_per_atom": 0.2, "centre_eV": -1.59, "lower_mark_eV": -3.9, "upper_mark_eV": -0.1}, "Pd 4d": {"electrons_per_atom": 9.3, "centre_eV": -3.13, "lower_mark_eV": -4.2, "upper_mark_eV": -1.9}, "In 5s": {"electrons_per_atom": 1.1, "centre_eV": -5.84, "lower_mark_eV": -8.3, "upper_mark_eV": -1.2}, "In 5p": {"electrons_per_atom": 2.1, "centre_eV": -3.0, "lower_mark_eV": -6.8, "upper_mark_eV": -0.3}}, "states_at_the_fermi_level_per_eV_per_atom": 0.67, "mean_states_per_eV_per_atom_in_ranges_from_the_fermi_level": {"−1.5 to 0 eV": 0.54, "−0.3 to 0 eV": 0.65, "0 to 0.3 eV": 0.63, "0 to 1.5 eV": 0.56}, "shares_at_the_fermi_level_percent": {"In 5p": 39, "La 5d": 27, "Pd 4d": 16, "In 5s": 4, "La 4f": 4, "the rest": 10}, "states_at_the_fermi_level_per_eV_per_atom_of_its_element": {"La 5d": 0.89, "La 4f": 0.14, "Pd 4d": 0.28, "In 5s": 0.071, "In 5p": 0.65}}, "ground_state": {"method": "r²SCAN", "program": "our DFT code", "energy_above_hull_meV_per_atom": 76, "magnetic_order": "none"}, "notes_on_the_results": {"notes": ["Within 1.5 eV of the Fermi level the density of states, per eV and atom and averaged over about 0.1 eV, is highest (0.67) at the Fermi level. Within 1.5 eV of the Fermi level it is lowest (0.39) at the lower end of that range.", "The remaining notes are on the crystal's structure and ground state.", "Another structure of this formula, one from Alexandria in space group P2_1/m, lies 47 meV per atom below the crystal."]}, "run_times": {"this_property": ["Our DFT code, r²SCAN single point with density of states (5 atoms, 9×9×9 k-mesh, 16×16×16 k-mesh for the density of states): 72 s on 4 vCPUs (Intel Xeon)."]}}